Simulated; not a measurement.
{"formula": "KCuF3", "space_group": "I4/mcm", "property": "the electronic and static permittivities, Born charges and optical vibrations at Γ", "method": {"name": "the dielectric response, starting from the crystal as relaxed in B3LYP", "program": "our DFT code", "run_in": "B3LYP", "as_run": ["Our DFT code calculated the response to a field and the vibrations at Γ by perturbation theory in B3LYP, for the relaxed crystal, in its magnetic order. The force constants come from a coarser k-mesh than usual, on which soft polar vibrations come out too soft."], "by_quantity": ["birefringence: B3LYP, of the electrons alone, at long wavelengths; in size", "refractive index: B3LYP, of the electrons alone, at long wavelengths"], "in_general": "Perturbation theory gives the electronic permittivity and, except in most magnets, the Born charges. Where it can't take the ground state's functional, another stands in. Harmonic vibrations give the ions' part. Against measurements, r²SCAN's electronic permittivity was typically 5% off (HSE06's 2%), at worst 31% high or 66% low, and the top frequency 3%. Across 120 crystals, r²SCAN's static permittivity was typically 4% off below 20, and 21% above. Our DFT code gives the electrons' response and force constants. A repeat uses VASP. Our own scripts take slopes where runs give only forces or Berry phases, impose symmetry and sum rules, find the modes, and apply Gonze and Lee's formulas."}, "notes": ["Our DFT code calculated the response to a field and the vibrations at Γ by perturbation theory in B3LYP, for the relaxed crystal, in its magnetic order. The force constants come from a coarser k-mesh than usual, on which soft polar vibrations come out too soft."], "caution": "Some of these results are doubtful; see the notes after them.", "structure": {"cell": {"a": 6.003, "c": 7.879}, "sites": [["K", "4a", 0, 0, 0.25], ["Cu", "4d", 0, 0.5, 0], ["F", "4b", 0, 0.5, 0.25], ["F", "8h", 0.2223, 0.7223, 0]], "relaxed_in": "B3LYP", "starting_structure": "a measured one from the Crystallography Open Database"}, "values": {"electronic_permittivity": 2.36, "static_permittivity": 8.7, "refractive_index": 1.538, "birefringence": 0.05, "lowest_optical_vibration_at_Γ_in_cm⁻¹": -28, "highest_vibration_at_Γ_without_the_longitudinal_shift_in_cm⁻¹": 528, "highest_vibration_at_Γ_with_the_longitudinal_shift_in_cm⁻¹": 538}, "notes_on_the_results": {"notes": ["Electronic permittivity ε∞, with the ions held: 2.31 in the plane of a and b and 2.47 along c, with a mean of 2.36. Well below the gap and above the vibrations, the mean gives a refractive index of 1.538, and the birefringence is 0.050, with the higher index for a field along c.", "Born charges in e, as means over directions: K +1.19, Cu +2.16 (principal values +1.85, +2.27 and +2.37), F1 −1.11 (principal values −1.88, −0.73 and −0.73), F2 −1.12 (principal values −1.68, −0.85 and −0.83).", "Static permittivity, with the ions free and the cell held: 9.14 in the plane of a and b and 7.76 along c, with a mean of 8.68. Of the 6.31 that the ions add to the mean, 3.03 comes from the vibration at 103 cm⁻¹ (kinetic energy 71% K and 21% F), 1.00 from that at 107 cm⁻¹ (75% K, 13% F and 12% Cu) and 0.82 from that at 175 cm⁻¹ (52% F and 48% Cu). No mean frequency of the polar vibrations is given, since the lowest vibration came out imaginary.", "Optical vibrations at Γ, without the longitudinal shift, run from 28i to 528 cm⁻¹, and number 27. The lowest one's kinetic energy is 99% F, and the highest one's 100% F. With the field that a long polar wave brings, the highest frequency in any direction is 538 cm⁻¹, and that vibration's kinetic energy is 68% F and 31% Cu.", "The lowest frequency is too near zero to tell whether the crystal would distort, since for such a vibration a real one under 29 cm⁻¹ can't be told from an imaginary one.", "By site, the lowest vibration's kinetic energy is 56% F1 and 43% F2."], "on_the_method": {"caveats": ["No mean frequency of the polar vibrations is given, since the lowest vibration came out imaginary.", "The lowest frequency is too near zero to tell whether the crystal would distort, since for such a vibration a real one under 29 cm⁻¹ can't be told from an imaginary one."]}}, "run_times": {"this_calculation": ["Our DFT code, B3LYP DFPT Γ-point phonons with their ground state (20 atoms, 3×3×3 k-mesh, spin-polarised): 21 min on 32 vCPUs (Intel Xeon).", "Our DFT code, B3LYP single point (20 atoms, 3×3×3 k-mesh, spin-polarised): 17 s on 16 vCPUs (AMD EPYC).", "Our DFT code, B3LYP DFPT permittivity and Born charges with their ground state (20 atoms, 3×3×3 k-mesh, spin-polarised): 4.4 min on 32 vCPUs (AMD EPYC).", "Together these used 14 vCPU-hours."]}}